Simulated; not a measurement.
{"formula": "Na2CaLuF8", "space_group": "I-4m2", "property": "plasma frequency and Fermi velocity", "method": {"name": "r²SCAN", "program": "The DFT code and BoltzTraP2 26.3.1", "known_error": "In our tests on 28 metals, its plasma frequencies missed the measured ones by 13% in the median and were mostly too high, most of all in the magnets Fe and FeSn, at 1.7 and 2.6 times the measured."}, "notes": ["BoltzTraP2 interpolated the bands from 153 irreducible k-points. The sums over the Fermi surface are at 300 K, without spin–orbit coupling. The plasma frequency is Drude's, unscreened. All electrons are taken to have one mean free path λ, which isn't calculated. Correlations that make electrons heavier are left out.", "These are the figures of the magnetic order that is given, and can change much with that order.", "The remaining notes are on the crystal's structure and ground state.", "Without a U, r²SCAN can turn an insulating oxide or halide with moments into a metal.", "r²SCAN can give a metal moments that are too large, or that the real one lacks, and can choose the wrong order."], "caution": "The crystal's structure or ground state is in some doubt; see the notes after the results.", "values": {"plasma_frequency_eV": 1.18, "rms_fermi_velocity_1e5_m_per_s": 1.16, "resistivity_times_mean_free_path_1e-16_ohm_m2": 43.4, "lowest_plasma_frequency_eV": 1.01, "highest_plasma_frequency_eV": 1.25, "resistivity_times_mean_free_path_along_best_axis_1e-16_ohm_m2": 39.3, "resistivity_times_mean_free_path_along_worst_axis_1e-16_ohm_m2": 55.0, "spin_polarisation_of_current_percent": -100}, "structure": {"cell": {"a": 5.37, "c": 10.707}, "sites": [["Na", "2a", 0, 0, 0], ["Na", "2c", 0, 0.5, 0.25], ["Ca", "2b", 0, 0, 0.5], ["Lu", "2d", 0, 0.5, 0.75], ["F", "16j", 0.2338, 0.2605, 0.6297]], "relaxed_in": "r²SCAN", "starting_structure": "a calculated one from the Alexandria database"}, "ground_state": {"method": "r²SCAN", "program": "dft", "energy_above_hull_meV_per_atom": 53, "magnetic_order": "ferromagnetic", "kind_of_order_is_decided_in_this_method": false}, "notes_on_the_results": {"notes": ["The plasma frequency is 1.25 eV in the ab plane and 1.01 along c, with a root mean square of 1.18.", "The resistivity times λ is 39.3 × 10⁻¹⁶ Ω m² in the ab plane and 55.0 along c, with a harmonic mean of 43.4.", "The mean plasma frequency is 0.05 eV for the majority spin and 1.18 eV for the minority spin, which add in squares. In these sums the two spins have 0.00 and 0.50 states per eV and atom. With one relaxation time, the current's spin polarisation is 100%, in favour of the minority spin.", "The remaining notes are on the crystal's structure and ground state.", "The Lu ions lie on a symmetry axis and, by a rough count from the net moment, may have their d level partly filled. Uniform strains that split it led to no clearly lower state, but no run started from a Jahn–Teller distortion that alternates from ion to ion. So r²SCAN could have missed a gap that needs such a distortion, or an order of the orbitals or charges.", "The ground state's Fermi level lies about 0.3 eV below a gap of about 7.8 eV, with 1 hole between them for every 12 atoms."]}, "run_times": {"this_property": ["r²SCAN single point with band energies, 3 runs (12 atoms, 600 k-points, spin-polarised): from 25 s (bands at 50 k-points) to 60 s (bands at 320 k-points) on 16 vCPUs (Intel Xeon), summing to 2.2 min.", "BoltzTraP2, band interpolation and Boltzmann transport, 2 runs (12 atoms, 18 bands): 5 s (50 irreducible k-points) and 6 s (153 irreducible k-points) on 4 vCPUs (Intel Xeon).", "Together these used 36 vCPU-minutes."]}}